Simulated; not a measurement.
{"formula": "Li2PbMg3O6", "space_group": "C2/m", "property": "orbital make-up of the electronic states", "method": {"name": "r²SCAN, with Löwdin's projections of the states", "program": "our DFT code", "known_error": "In our tests on 61 crystals, our DFT code and VASP agreed within 0.05 eV on a centre and 1 point on a share nine times in ten, but another choice of orbitals often changes a share by 10 to 60% of itself, and typically moves a centre by 0.1 eV, or by 0.3 for an early metal's d and 0.7 for a metal's p."}, "notes": ["Our DFT code projects the states on free atoms' orbitals, made orthogonal by Löwdin's method, and our own script averages over energy, so counts and shares are approximate.", "A shell's centre is the mean energy of the middle 80% of its filled states, over all its element's atoms, and its marks are the means around their 10% and 90% points. Its count includes its share of the bonds, so a formally empty shell has one too.", "What a shell has below the lowest energy that is counted, as in the 2s bands of N, O and F, is left out, so its count can be short.", "Energies are from the valence-band top, and states are counted down to −12 eV, or −17 for Pb 6s. A shell may have gaps between its marks, so its centre is a mean and needn't be a level. Weight in a distant band can pull a mark far out, and the centre too.", "The shares of the highest filled and the lowest empty state are means over any states that are degenerate with them. Those within 0.3 eV can differ, since a flatter band nearby can outweigh that state.", "The rest of the states lies in shells that aren't named, such as most elements' outer s, or in no orbital, as between the atoms. At the lowest empty state it is so large that the named shells are a poor description. Most metals' empty p shells aren't projected on, so their neighbours' counts and shares take in part of that weight.", "These states are calculated without spin–orbit coupling, which would split Pb 6p.", "The remaining notes are on the crystal's structure and ground state.", "The gap in r²SCAN is typically 20 to 30% too narrow, by our tests."], "values": {"filled_shells": {"Pb 6s": {"electrons_per_atom": 0.9, "centre_eV": -6.81, "lower_mark_eV": -7.0, "upper_mark_eV": -6.3}, "Pb 6p": {"electrons_per_atom": 1.0, "centre_eV": -3.34, "lower_mark_eV": -4.0, "upper_mark_eV": -1.8}, "O 2p": {"electrons_per_atom": 5.3, "centre_eV": -1.63, "lower_mark_eV": -3.8, "upper_mark_eV": -0.4}}, "shares_within_0.3_eV_of_the_valence_band_top_percent": {"O 2p": 97, "the rest": 3}, "shares_within_0.3_eV_of_the_conduction_band_bottom_percent": {"O 2p": 38, "Pb 6s": 25, "the rest": 37}, "shares_of_the_highest_filled_state_percent": {"O 2p": 98, "the rest": 2}, "shares_of_the_lowest_empty_state_percent": {"O 2p": 33, "Pb 6s": 24, "the rest": 42}}, "structure": {"cell": {"a": 5.248, "b": 9.088, "c": 5.288, "beta": 109.15}, "sites": [["Li", "4g", 0, 0.3354, 0], ["Pb", "2a", 0, 0, 0], ["Mg", "2d", 0, 0.5, 0.5], ["Mg", "4h", 0, 0.172, 0.5], ["O", "4i", 0.2401, 0, 0.7382], ["O", "8j", 0.2465, 0.3359, 0.7329]], "relaxed_in": "r²SCAN", "starting_structure": "a calculated one from the Alexandria database"}, "ground_state": {"method": "r²SCAN", "program": "our DFT code", "energy_above_hull_meV_per_atom": 8, "magnetic_order": "none"}, "run_times": {"this_property": ["Our DFT code, r²SCAN single point with density of states (12 atoms, 180 k-points, 1,859-point k-mesh for the density of states): 26 s on 16 vCPUs (Intel Xeon)."]}}